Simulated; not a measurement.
{"formula": "RhPt2Al3", "space_group": "P4/mmm", "property": "optical response and colour of a metal", "method": {"name": "r²SCAN", "program": "dft", "known_error": "In our tests on 21 metals, its reflectance near 633 nm missed the measured one by 4 percentage points in the median, but by 19 to 28 in copper, TiN and AuAl₂, and in an earlier test by 38 in VN."}, "notes": ["The spectrum is that of independent particles, without local fields or spin–orbit coupling. The free electrons' damping isn't calculated, but taken as 0.1 eV. The transitions between bands are smeared by 0.1 eV, and their lifetimes, which would smooth peaks and dips, are left out.", "A reflectance is a flat surface's at normal incidence, and the colour is that of its mirror reflection in daylight. They and ε are means over polarisations. The film is free-standing and has that mean ε, and the sunlight is AM1.5G. The sphere is far smaller than the wavelength, and a value for a range is a mean over photon energy.", "The lowest plasmon is taken as the first energy at which ε₁ rises through zero with an ε₂ under 2, or under 5 if that zero is sharp. The strongest peak of energy loss can lie far higher. Over 8 eV ε₁ often grazes zero, so the plasmon can be many eV wide, and another zero could have counted. Its energy hasn't been tested against measurement."], "values": {"unscreened_plasma_energy_of_free_electrons_eV": 6.14, "least_unscreened_plasma_energy_over_polarisations_eV": 5.76, "polarisation_of_plasmon_and_onset": "along c", "lowest_plasmon_eV": 20.29, "interband_onset_eV": null, "reflectance_percent": {"450 nm": 42, "550 nm": 41, "633 nm": 53, "650 nm": 55}, "permittivity_at_633_nm": {"ε1": -4.6, "ε2": 7.6}, "interband_ε2": {"0.5 eV": 99, "0.75 eV": 46, "1 eV": 17, "1.25 eV": 10, "1.5 eV": 8.3, "2 eV": 7.1, "3 eV": 9.4, "5 eV": 6.8}, "plasmonic_quality_−ε1/ε2_at_633_nm": 0.6, "colour_CIELAB": {"L*": 72, "a*": 7, "b*": 2, "C*": 7}, "sunlight_absorbed_by_an_opaque_piece_percent": 36, "daylight_through_a_10_nm_film_percent": 45, "width_of_hyperbolic_range_eV": 0.0, "absorption_of_a_small_sphere_in_water_um2_per_um3": {"400 to 700 nm": 22, "700 to 1350 nm": 6.7}, "mean_interband_ε2_from_800_to_2500_nm": 30}, "structure": {"cell": {"a": 2.94, "c": 9.731}, "sites": [["Rh", "1a", 0, 0, 0], ["Pt", "2g", 0, 0, 0.3276], ["Al", "1d", 0.5, 0.5, 0.5], ["Al", "2h", 0.5, 0.5, 0.1577]], "relaxed_in": "r²SCAN", "starting_structure": "a calculated one from the Alexandria database"}, "ground_state": {"method": "r²SCAN", "program": "dft", "energy_above_hull_meV_per_atom": 96, "magnetic_order": "none"}, "notes_on_the_results": {"notes": ["The free electrons' plasma energy is 6.14 eV (5.8 across c and 6.8 along c). The plasmon is given for light polarised along c, where the crystal conducts best. That polarisation's ε₁ first rises through zero at 4.28 eV, but with an ε₂ of 5.4 that is too damped to count as a plasmon. The lowest zero that is sharp, or has little loss, is the plasmon at 20.29 eV.", "Up to 8 eV, the mean ε₂ of the transitions between bands has local peaks of 10 at 2.8 eV and 7.5 at 6.5 eV. For light polarised along c, the ε₂ of the transitions between bands is already over 1 at 0.3 eV, the lowest energy that is looked at, so no onset is given. A clear window, in which it stays under 1 just above the plasmon, is looked for only where the plasmon lies under 5 eV.", "At 633 nm, by axis, ε is −1.3 + 7.8i across c and −11 + 7.3i along c. Depending on the polarisation, it reflects 42% across c and 75% along c, a contrast of 33 points.", "The absorption of a small sphere of it in water has no strong, clear peak between 0.5 and 5 eV, but rises to 51 μm² per μm³ by 5 eV. The sphere's plasmon needs ε₁ near −3.5 and a small ε₂.", "From 2.06 eV to 4.28 eV, ε₁ is negative for one polarisation and positive for another. But to count as hyperbolic it has to be larger in size than ε₂ in both, and no such range is 0.05 eV wide. Within that stretch it comes nearest at 3.04 eV, where ε is 3.5 + 9.4i across c and −4.7 + 9.7i along c."]}, "run_times": {"this_property": ["r²SCAN single point with independent-particle optics (6 atoms, 726 k-points, 363-point k-mesh for the optics, 74 bands, k·p interpolation between the k-points): 47 s on 4 vCPUs (AMD EPYC)."]}}